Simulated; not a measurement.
{"formula": "CaMg5Zn2", "space_group": "Immm", "property": "plasma frequency and Fermi velocity", "method": {"name": "r²SCAN", "program": "The DFT code and BoltzTraP2 26.3.1", "known_error": "In our tests on 28 metals, its plasma frequencies missed the measured ones by 13% in the median and were mostly too high, most of all in the magnets Fe and FeSn, at 1.7 and 2.6 times the measured."}, "notes": ["BoltzTraP2 interpolated the bands from 3789 irreducible k-points. The sums over the Fermi surface are at 300 K, without spin–orbit coupling. The plasma frequency is Drude's, unscreened. All electrons are taken to have one mean free path λ, which isn't calculated. Correlations that make electrons heavier are left out."], "values": {"plasma_frequency_eV": 5.8, "rms_fermi_velocity_1e5_m_per_s": 8.69, "resistivity_times_mean_free_path_1e-16_ohm_m2": 13.3, "lowest_plasma_frequency_eV": 5.0, "highest_plasma_frequency_eV": 6.39, "resistivity_times_mean_free_path_along_best_axis_1e-16_ohm_m2": 11.7, "resistivity_times_mean_free_path_along_worst_axis_1e-16_ohm_m2": 16.1}, "structure": {"cell": {"a": 3.789, "b": 8.598, "c": 10.971}, "sites": [["Ca", "2a", 0, 0, 0], ["Mg", "2d", 0.5, 0, 0.5], ["Mg", "8l", 0, 0.1975, 0.3509], ["Zn", "4j", 0.5, 0, 0.2358]], "relaxed_in": "r²SCAN", "starting_structure": "a calculated one from the Alexandria database"}, "ground_state": {"method": "r²SCAN", "program": "dft", "energy_above_hull_meV_per_atom": 13, "magnetic_order": "none"}, "notes_on_the_results": {"notes": ["The plasma frequency is 6.39 eV along a, 5.92 along b and 5.00 along c, with a root mean square of 5.80. On their own k-mesh, these sums have 0.38 states per eV and atom at the Fermi level.", "The resistivity times λ is 11.7 × 10⁻¹⁶ Ω m² along a, 12.8 along b and 16.1 along c, with a harmonic mean of 13.3."]}, "run_times": {"this_property": ["r²SCAN single point with band energies (8 atoms, 288 k-points, bands at 78 k-points): 17 s on 4 vCPUs (AMD EPYC).", "r²SCAN single point with band energies, 9 runs (8 atoms, 288 k-points): from 9 s (bands at 192 k-points) to 29 s (bands at 1,894 k-points) on 16 vCPUs (AMD EPYC), summing to 2.6 min.", "BoltzTraP2, band interpolation and Boltzmann transport, 4 runs (8 atoms, 5 bands): from 8 s (78 irreducible k-points) to 18 s (1,364 irreducible k-points) on 4 vCPUs (Intel Xeon), summing to 46 s.", "BoltzTraP2, band interpolation and Boltzmann transport (8 atoms, 5 bands, 3,789 irreducible k-points): 38 s on 32 vCPUs (AMD EPYC).", "Together these used 66 vCPU-minutes."]}}